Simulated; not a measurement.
{"formula": "SrCa2AlO", "space_group": "P4/mmm", "property": "orbital make-up of the electronic states", "method": {"name": "r²SCAN, with Löwdin's projections of the states", "program": "our DFT code", "known_error": "In our tests on 61 crystals, our DFT code and VASP agreed within 0.05 eV on a centre and 1 point on a share nine times in ten, but another choice of orbitals often changes a share by 10 to 60% of itself, and typically moves a centre by 0.1 eV, or by 0.3 for an early metal's d and 0.7 for a metal's p."}, "notes": ["Our DFT code projects the states on free atoms' orbitals, made orthogonal by Löwdin's method, and our own script averages over energy, so counts and shares are approximate.", "A shell's centre is the mean energy of the middle 80% of its filled states, over all its element's atoms, and its marks are the means around their 10% and 90% points. Its count includes its share of the bonds, so a formally empty shell has one too.", "What a shell has below the lowest energy that is counted, as in the 2s bands of N, O and F, is left out, so its count can be short.", "Energies are from the Fermi level, and states are counted down to −12 eV. A shell may have gaps between its marks, so its centre is a mean and needn't be a level. Weight in a distant band can pull a mark far out, and the centre too.", "Densities of states are of both spins, and are converged to about 5%, except beside narrow peaks and in dips. Those at the Fermi level are averaged over about 0.1 eV, so beside a steep edge they take in its tail.", "The rest of the states lies in shells that aren't named, such as most elements' outer s, or in no orbital, as between the atoms. Most metals' empty p shells aren't projected on, so their neighbours' counts and shares take in part of that weight.", "The empty d shells of Sr and Ca are projected on for the shares, and not for the counts.", "The d shells of Sr and Ca are wide enough to take in part of the neighbours' states, so their weight at the Fermi level can be too high."], "caution": "The crystal's structure or ground state is in some doubt; see the notes after the results.", "values": {"filled_shells": {"Al 3p": {"electrons_per_atom": 3.5, "centre_eV": -0.82, "lower_mark_eV": -1.7, "upper_mark_eV": -0.2}, "O 2p": {"electrons_per_atom": 5.4, "centre_eV": -4.36, "lower_mark_eV": -5.0, "upper_mark_eV": -3.9}}, "states_at_the_fermi_level_per_eV_per_atom": 0.52, "mean_states_per_eV_per_atom_in_ranges_from_the_fermi_level": {"−1.5 to 0 eV": 0.56, "−0.3 to 0 eV": 0.61, "0 to 0.3 eV": 0.45, "0 to 1.5 eV": 0.23}, "shares_at_the_fermi_level_percent": {"Al 3p": 46, "Sr 4d": 26, "Ca 3d": 22, "the rest": 5}, "states_at_the_fermi_level_per_eV_per_atom_of_its_element": {"Sr 4d": 0.69, "Ca 3d": 0.28, "Al 3p": 1.21, "O 2p": 0.008}}, "structure": {"cell": {"a": 4.812, "c": 5.224}, "sites": [["Sr", "1a", 0, 0, 0], ["Ca", "2e", 0, 0.5, 0.5], ["Al", "1c", 0.5, 0.5, 0], ["O", "1b", 0, 0, 0.5]], "relaxed_in": "r²SCAN", "starting_structure": "a calculated one from the Alexandria database"}, "ground_state": {"method": "r²SCAN", "program": "our DFT code", "energy_above_hull_meV_per_atom": 59, "magnetic_order": "antiferromagnetic", "kind_of_order_is_decided_in_this_method": false}, "notes_on_the_results": {"notes": ["Within 1.5 eV of the Fermi level the density of states, per eV and atom and averaged over about 0.1 eV, is highest (0.75) at −0.30 eV. It stays above half of that from −1.58 to +0.23 eV, which reaches beyond those 1.5 eV. Within 1.5 eV of the Fermi level it is lowest (0.041) at +0.75 eV.", "The remaining notes are on the crystal's structure and ground state.", "The magnetic order is undecided, since the lowest states are too close to rank with confidence. Only some starts reach its moments, and DFT often gives such a metal moments that the real one lacks, so this one's may not be real."]}, "run_times": {"this_property": ["Our DFT code, r²SCAN single point with density of states, 4 runs (10 atoms, 1,372-point k-mesh for the density of states, spin-polarised): from 12 s to 21 s (both of those: 605 k-points) on 16 vCPUs, summing to 66 s.", "Of these, the runs added for the analysis of the shells (methods run: r²SCAN) used 6.7 vCPU-minutes.", "Of these, the runs added for the analysis of the Fermi level (methods run: r²SCAN) used 11 vCPU-minutes.", "A calculation may also rest on runs that weren't added for it."]}}